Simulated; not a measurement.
{"formula": "PdSe", "space_group": "P4_2/mbc", "property": "relaxed structure and ground state", "method": {"name": "rev-vdW-DF2", "program": "VASP 6.6.1", "in_general": "The crystal is relaxed with density functional theory in VASP, a plane-wave PAW code, using rev-vdW-DF2, a nonlocal van der Waals functional, with spin. DFT starts from a learned potential's guess (PET-MAD or PET-OMat) where that lies near the starting structure, and from the starting structure too where the guess goes far. A few collinear magnetic orders are tried wherever a moment survives, and the relaxation keeps the starting symmetry unless such an order lowers it. All this is at 0 K, for perfectly ordered crystals, without zero-point energy, spin–orbit coupling or a Hubbard U. VASP gives the energies, forces and stresses, and our own optimiser moves the atoms and the cell, with the stress corrected for the finite cutoff."}, "values": {"volume_Å3_per_atom": 20.17, "density_g_per_cm3": 7.63, "formation_energy_eV_per_atom": -0.305, "band_gap_eV": 0.13, "least_direct_gap_eV": 0.28, "magnetic_order": "none"}, "structure": {"cell": {"a": 11.709, "c": 7.062}, "sites": [["Pd", "8g", 0.1128, 0.6128, 0.25], ["Pd", "8h", 0.0462, 0.1289, 0], ["Pd", "8h", 0.2317, 0.3561, 0], ["Se", "8g", 0.4032, 0.9032, 0.25], ["Se", "16i", 0.1091, 0.8226, 0.2246]], "relaxed_in": "rev-vdW-DF2", "starting_structure": "a measured one from the Crystallography Open Database", "before_relaxation": {"space_group": "P4_2/mbc", "cell": {"a": 11.565, "c": 6.998}, "sites": [["Pd", "8g", 0.1126, 0.6126, 0.25], ["Pd", "8h", 0.0451, 0.1307, 0], ["Pd", "8h", 0.2318, 0.3578, 0], ["Se", "8g", 0.4033, 0.9033, 0.25], ["Se", "16i", 0.1101, 0.823, 0.2248]]}}, "measured": ["Measured at 153 K: a = 11.565 Å and c = 6.998 Å (Zeitschrift für Kristallographie - New Crystal Structures 216, 485, 2001; COD 8101145). The relaxed volume is 3.4% larger. In the measured cell, the relaxed fractional coordinates put every atom within 0.03 Å of its measured place."], "notes_on_the_results": {"notes": ["Relaxed PdSe: space group P4_2/mbc, 48 atoms in the primitive cell, 20.17 Å³ per atom, 7.63 g/cm³", "Neighbours: Pd1 has 4 Se at 2.46 Å [PdSe₄ square, angles 81 to 93°]. Pd2 has 4 Se (2 at 2.48 and 2 at 2.49 Å) and 1 Pd at 3.21 Å [PdSe₄ square, angles 80 to 103°]. Pd3 has 4 Se (2 at 2.43 and 2 at 2.48 Å) [PdSe₄ square, angles 80 to 93°]. Se1 has 4 Pd (2 at 2.43 and 2 at 2.46 Å). Se2 has 4 Pd (1 at 2.46, 2 at 2.48 and 1 at 2.49 Å).", "Formation energy: −0.305 eV per atom, from fcc Pd (space group Fm-3m, ferromagnetic in rev-vdW-DF2, unlike the real metal) and trigonal Se (space group P3_121).", "Magnetism: no moments survive from a start with parallel spins.", "Band gap (rev-vdW-DF2): 0.13 eV, indirect, from Γ to a point near k = (0.42, 0, 0.5). The least direct gap is 0.28 eV, at a point near k = (0, 0, 0.4). Here k is in the reciprocal axes of the conventional cell."]}, "run_times": {"this_calculation": ["The learned potential PET-MAD, first guess at the structure, which DFT may not use (48 atoms): 14 s on 4 vCPUs (AMD EPYC).", "VASP, rev-vdW-DF2 single point, 3 runs (48 atoms): from 8.2 min (8 k-points, spin-polarised, light settings) to 13 min (32 k-points) on 32 vCPUs (AMD EPYC), summing to 31 min.", "The learned potential PET-OMat, finite-difference Hessian to precondition DFT's relaxation (48 atoms): 11 s on 4 vCPUs (Intel Xeon).", "VASP, rev-vdW-DF2 relaxation (48 atoms, 12 k-points, 3 steps): 20 min on 32 vCPUs (AMD EPYC).", "VASP, rev-vdW-DF2 single point with band energies (48 atoms, 24 k-points, bands at 54 k-points): 53 min on 32 vCPUs (AMD EPYC).", "Together these used 55 vCPU-hours."]}}